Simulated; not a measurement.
{"formula": "La4IrGa3", "space_group": "Pmm2", "property": "optical response and colour of a metal", "method": {"name": "r²SCAN", "program": "dft", "known_error": "In our tests on 21 metals, its reflectance near 633 nm missed the measured one by 4 percentage points in the median, but by 19 to 28 in copper, TiN and AuAl₂, and in an earlier test by 38 in VN."}, "notes": ["The spectrum is that of independent particles, without local fields or spin–orbit coupling. The free electrons' damping isn't calculated, but taken as 0.1 eV. The transitions between bands are smeared by 0.1 eV, and their lifetimes, which would smooth peaks and dips, are left out.", "A reflectance is a flat surface's at normal incidence, and the colour is that of its mirror reflection in daylight. They and ε are means over polarisations. The film is free-standing and has that mean ε, and the sunlight is AM1.5G. The sphere is far smaller than the wavelength, and a value for a range is a mean over photon energy.", "r²SCAN misplaces the f levels of La, so the transitions from or to them are unreliable.", "The lowest plasmon is taken as the first energy at which ε₁ rises through zero with an ε₂ under 2, or under 5 if that zero is sharp. The strongest peak of energy loss can lie far higher. Over 8 eV ε₁ often grazes zero, so the plasmon can be many eV wide, and another zero could have counted. Its energy hasn't been tested against measurement."], "values": {"unscreened_plasma_energy_of_free_electrons_eV": 2.46, "least_unscreened_plasma_energy_over_polarisations_eV": 1.9, "polarisation_of_plasmon_and_onset": "along b", "lowest_plasmon_eV": 12.27, "interband_onset_eV": null, "reflectance_percent": {"450 nm": 52, "550 nm": 53, "633 nm": 55, "650 nm": 54}, "permittivity_at_633_nm": {"ε1": -1.1, "ε2": 20}, "interband_ε2": {"0.5 eV": 67, "0.75 eV": 51, "1 eV": 35, "1.25 eV": 28, "1.5 eV": 24, "2 eV": 20, "3 eV": 12, "5 eV": 7.6}, "plasmonic_quality_−ε1/ε2_at_633_nm": 0.05, "colour_CIELAB": {"L*": 78, "a*": 1, "b*": 2, "C*": 2}, "sunlight_absorbed_by_an_opaque_piece_percent": 43, "daylight_through_a_10_nm_film_percent": 25, "width_of_hyperbolic_range_eV": 0.0, "absorption_of_a_small_sphere_in_water_um2_per_um3": {"400 to 700 nm": 17, "700 to 1350 nm": 5.6}, "mean_interband_ε2_from_800_to_2500_nm": 39}, "structure": {"cell": {"a": 4.343, "b": 4.503, "c": 10.975}, "sites": [["La", "1a", 0, 0, 0], ["La", "1b", 0, 0.5, 0.4714], ["La", "1c", 0.5, 0, 0.7018], ["La", "1d", 0.5, 0.5, 0.2045], ["Ir", "1a", 0, 0, 0.2685], ["Ga", "1b", 0, 0.5, 0.7746], ["Ga", "1c", 0.5, 0, 0.4044], ["Ga", "1d", 0.5, 0.5, 0.9139]], "relaxed_in": "r²SCAN", "starting_structure": "a calculated one from the Alexandria database"}, "ground_state": {"method": "r²SCAN", "program": "dft", "energy_above_hull_meV_per_atom": 37, "magnetic_order": "none"}, "notes_on_the_results": {"notes": ["The free electrons' plasma energy is 2.46 eV (2.7 along a, 2.7 along b and 1.9 along c). The plasmon is given for light polarised along b, where the crystal conducts best. That polarisation's ε₁ first rises through zero at 1.26 eV, but with an ε₂ of 25 that is too damped to count as a plasmon. The lowest zero that is sharp, or has little loss, is the plasmon at 12.27 eV.", "For light polarised along b, the ε₂ of the transitions between bands is already over 1 at 0.3 eV, the lowest energy that is looked at, so no onset is given. A clear window, in which it stays under 1 just above the plasmon, is looked for only where the plasmon lies under 5 eV.", "At 633 nm, depending on the polarisation, it reflects 53% along a, 53% along b and 58% along c, a contrast of 5 points.", "The absorption of a small sphere of it in water has no strong, clear peak between 0.5 and 5 eV, but rises to 65 μm² per μm³ by 5 eV. The sphere's plasmon needs ε₁ near −3.5 and a small ε₂.", "From 0.3 eV, the lowest energy that is looked at, to 1.44 eV, ε₁ is negative for one polarisation and positive for another, and that is the widest of several such stretches. But to count as hyperbolic it has to be larger in size than ε₂ in both, and no such range is 0.05 eV wide. Within that stretch it comes nearest at 0.39 eV, where ε is −23 + 116i along a, −28 + 80i along b and 26 + 76i along c."]}, "run_times": {"this_property": ["r²SCAN single point with independent-particle optics (8 atoms, 288 k-points, 144-point k-mesh for the optics, 164 bands, k·p interpolation between the k-points): 2.4 min on 4 vCPUs (AMD EPYC)."]}}